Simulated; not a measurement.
{"material": "amorphous SiO₂/largely crystalline HfO₂ with an oxide layer of 50% Lu and 50% V", "family": "dipole layers between amorphous silica and largely crystalline hafnia", "design": {"dopant": "V", "codopant": "Lu", "share": 50}, "added_cations_1e14_per_cm2": {"Lu": 3.63, "V": 3.63}, "method": "Learned potentials made this structure. NEP89 quenched the two films, and PET-MAD relaxed them, and then, with every mass set to 25 u, melted the middle of the stack at 5000 K, held it at 3200 K for 4.5 ps, cooled it to 1400 K in 9 ps and then to 100 K, and relaxed it. r²SCAN at 500 eV (PAW, Γ point, dipole correction) then relaxed it for up to 12 steps, towards 0.12 eV/Å. Atoms tagged 0 stayed where the potentials put them, and those tagged 2 moved as one body. The undoped stacks' and crystalline oxides' values were calculated beforehand in the DFT code, with the same PAW files. A threshold shift is the vacuum step of a blank, which is the same stack with a layer of HfO₂, less this stack's.", "check_against_measurements": "This method missed its check: for six elements, differences between mean shifts were 0.32 V off, where 0.25 was allowed and predicting no change gives 0.44. That supports a large change's direction, and not its size. The other quantities are unchecked. No measured shift was compared for Lu. No measured shift was compared for V.", "limits": "There is no silicon channel, gate metal or fixed charge, and the layer was put at the interface by hand. The potentials have no explicit long-range electrostatics. PET-MAD's energies favour large dipoles more than r²SCAN's do, so it probably exaggerates differences between layers. The slab's free faces can set its gap. The melt's height is fixed by an assumed volume for each oxide, which the added thickness mostly repeats.", "note": "This is one small glass. Its step scatters from glass to glass by 0.6 to 1.2 V, depending on the layer, so only the mean of many is a prediction. A state's shares are as the DFT code divides it among the atoms, and another division would give other shares.", "zero_of_the_shifts": "The blank only adds HfO₂ to HfO₂, which should shift nothing, yet its vacuum step lies 0.26 ± 0.05 V from that of the stack with no layer, for an unknown cause. So the zero of these shifts is unsure by about that much, and those from the blank were mostly more negative than the measured ones. This layer's mean shift is negative from the blank and positive from the stack with no layer, so the calculation doesn't show which way it moves a threshold.", "threshold_shift_of_all_cells_V": {"mean": -0.132, "standard_error": 0.076, "cells": 128, "mean_from_the_stack_with_no_layer": 0.132}, "r2SCAN": {"vacuum_step_hafnia_less_silica_eV": -1.033, "slab_gap_eV": 1.947, "highest_filled_state_shares": {"Si": 0.0, "O": 0.96, "Hf": 0.04, "V": 0.0, "Lu": 0.0}, "lowest_empty_state_shares": {"Si": 0.0, "O": 0.27, "Hf": 0.02, "V": 0.7, "Lu": 0.01}, "threshold_shift_V": -0.988, "largest_force_left_eV_per_angstrom": 0.093, "dopants": {"Lu": {"effective_coordination_number": 5.35, "oxygen_bond_angstrom": 2.213, "share_of_its_oxygens_on_Si": 0.61, "share_of_its_oxygens_on_Hf": 0.28}, "V": {"effective_coordination_number": 3.83, "oxygen_bond_angstrom": 1.721, "share_of_its_oxygens_on_Si": 0.12, "share_of_its_oxygens_on_Hf": 0.56}}, "Si_O_Si_bridges": 41, "oxygens_on_one_Si": 14, "O_O_bonds": 0}, "structure_from_the_learned_potentials": {"cell_angstrom": [10.5, 10.5, 29.0], "elements": "Si O O Si O O Si O O O O O O O O O O O Si Si O Si O O O O Si Si O O Si O O Si Si O Si O Si Si O O O O Si Si O O O O O O O Si Si O O O Si Si Si O O Si O O O Si O O O Si O Hf Hf O Hf O O O Hf O O Hf O O O O O O Hf Hf Hf O O O O Hf O Hf Hf O O Hf Hf O O Hf O Hf Hf O Hf O Hf O Hf O O O O O Hf O O Hf O O O Hf O O O O O O O O O O O Hf O Hf O O O V V O O O O Lu O O O O O O V Lu O O Lu Lu V O", "tags": "110110010111001001101111011001000100010100000111100100100011011010001010111222122112212221121211222211121221122221121111221122121121211221221112111111111111111111111111", "positions_angstrom": [[2.852, 9.814, 10.87], [2.917, 6.54, 9.648], [6.627, 9.704, 5.189], [9.401, 2.03, 11.619], [2.302, 0.13, 16.035], [6.718, 4.893, 7.383], [4.509, 2.993, 8.096], [5.883, 2.926, 8.95], [7.6, 8.615, 7.481], [0.297, 1.481, 12.293], [5.39, 6.079, 10.448], [6.805, 9.687, 10.033], [5.556, 5.339, 5.046], [1.045, 4.351, 5.707], [3.96, 9.874, 9.688], [8.348, 3.036, 8.046], [1.243, 9.675, 5.32], [7.594, 4.689, 9.932], [1.368, 6.233, 10.352], [0.204, 8.68, 6.097], [3.517, 8.728, 11.879], [7.03, 10.424, 11.492], [2.773, 0.601, 11.88], [0.348, 7.344, 9.822], [4.457, 6.346, 7.166], [8.677, 3.078, 12.566], [3.667, 9.832, 16.147], [7.862, 9.688, 6.266], [9.864, 2.401, 6.01], [0.678, 4.872, 9.884], [4.021, 10.445, 8.206], [7.293, 3.114, 5.598], [2.915, 6.08, 5.073], [0.711, 3.303, 9.636], [3.371, 5.82, 8.228], [4.822, 3.277, 6.517], [7.117, 3.914, 8.627], [8.386, 0.792, 11.421], [1.555, 5.878, 5.962], [6.976, 6.07, 10.524], [3.652, 4.265, 8.646], [3.831, 10.454, 5.086], [1.917, 5.953, 7.544], [3.85, 1.557, 8.295], [6.113, 4.17, 6.044], [1.814, 1.902, 11.978], [7.674, 7.24, 9.668], [4.087, 9.25, 17.586], [5.694, 0.669, 11.989], [1.891, 1.73, 5.938], [5.171, 9.845, 7.224], [1.916, 2.682, 10.564], [8.015, 0.734, 6.755], [0.844, 2.901, 6.443], [6.39, 0.502, 16.214], [9.223, 9.119, 5.588], [2.683, 10.059, 7.37], [0.941, 3.118, 8.056], [0.245, 8.85, 9.308], [7.8, 8.744, 9.137], [2.395, 0.167, 5.884], [8.48, 6.323, 17.034], [7.189, 9.399, 12.8], [8.362, 2.306, 6.576], [1.395, 9.66, 10.152], [4.749, 7.971, 5.167], [0.517, 7.113, 5.705], [4.431, 6.442, 5.552], [9.245, 9.363, 9.581], [0.293, 8.938, 7.704], [9.863, 2.603, 10.173], [5.069, 9.499, 5.625], [4.878, 0.275, 15.499], [6.317, 1.987, 19.455], [10.007, 1.976, 19.385], [3.766, 9.107, 22.134], [4.883, 7.359, 22.423], [6.248, 0.356, 23.896], [7.571, 6.367, 19.356], [3.764, 5.612, 22.135], [4.881, 0.358, 22.421], [5.29, 6.306, 18.008], [1.433, 2.54, 19.221], [7.547, 9.101, 23.524], [3.766, 2.11, 22.133], [4.934, 7.288, 20.391], [9.016, 5.605, 22.135], [6.292, 2.102, 21.937], [8.691, 0.352, 23.946], [10.083, 0.115, 20.408], [8.209, 9.288, 20.019], [2.298, 9.106, 23.528], [5.814, 5.5, 19.737], [3.442, 3.86, 23.947], [2.754, 6.561, 16.452], [0.148, 5.874, 18.079], [8.691, 3.85, 23.945], [4.881, 3.86, 22.421], [8.696, 7.354, 23.952], [7.543, 2.101, 23.522], [6.843, 7.533, 17.547], [2.575, 7.882, 19.626], [6.253, 1.325, 17.578], [2.296, 2.108, 23.523], [4.325, 9.082, 19.589], [1.0, 3.858, 23.897], [9.018, 9.101, 22.134], [2.037, 6.511, 18.236], [9.936, 7.96, 20.253], [10.135, 7.353, 22.426], [10.131, 3.853, 22.422], [1.047, 9.097, 21.944], [7.546, 5.602, 23.524], [9.926, 0.47, 14.976], [0.936, 9.243, 19.632], [3.447, 7.36, 23.954], [3.052, 1.916, 20.064], [7.899, 0.831, 19.762], [7.049, 3.851, 19.111], [0.19, 0.341, 18.11], [6.294, 9.1, 21.94], [6.254, 7.354, 23.897], [0.599, 1.025, 16.342], [2.873, 4.612, 18.302], [6.25, 3.856, 23.895], [2.295, 5.608, 23.527], [4.751, 3.555, 20.264], [1.042, 2.102, 21.939], [3.743, 2.065, 18.113], [8.908, 4.788, 18.65], [6.294, 5.603, 21.939], [2.568, 10.485, 19.928], [1.044, 5.602, 21.941], [9.733, 3.854, 20.234], [0.912, 8.231, 17.831], [3.442, 0.359, 23.946], [9.015, 2.101, 22.131], [4.92, 0.574, 20.248], [1.004, 7.353, 23.902], [1.0, 0.358, 23.897], [6.406, 8.942, 19.077], [4.252, 6.771, 15.231], [5.317, 7.319, 13.344], [10.132, 0.352, 22.422], [6.962, 4.924, 14.45], [3.698, 8.681, 14.968], [6.103, 7.07, 15.699], [6.999, 6.485, 13.758], [9.812, 7.567, 17.242], [4.984, 3.072, 13.347], [7.419, 6.133, 12.092], [8.738, 8.666, 18.104], [7.208, 1.224, 15.017], [7.101, 2.933, 13.802], [7.04, 9.498, 16.266], [1.413, 2.907, 16.461], [3.664, 5.366, 13.766], [3.855, 3.601, 15.794], [9.322, 2.956, 17.814], [1.803, 6.249, 11.868], [2.854, 3.271, 17.29], [3.883, 6.608, 11.769], [2.319, 2.82, 13.26], [9.939, 8.209, 15.754], [5.001, 9.596, 13.285], [8.478, 9.549, 14.619], [3.637, 3.655, 14.052], [8.289, 7.362, 14.2]]}, "structure_after_r2SCAN": {"cell_angstrom": [10.5, 10.5, 29.0], "elements": "Si O O Si O O Si O O O O O O O O O O O Si Si O Si O O O O Si Si O O Si O O Si Si O Si O Si Si O O O O Si Si O O O O O O O Si Si O O O Si Si Si O O Si O O O Si O O O Si O Hf Hf O Hf O O O Hf O O Hf O O O O O O Hf Hf Hf O O O O Hf O Hf Hf O O Hf Hf O O Hf O Hf Hf O Hf O Hf O Hf O O O O O Hf O O Hf O O O Hf O O O O O O O O O O O Hf O Hf O O O V V O O O O Lu O O O O O O V Lu O O Lu Lu V O", "tags": "110110010111001001101111011001000100010100000111100100100011011010001010111222122112212221121211222211121221122221121111221122121121211221221112111111111111111111111111", "positions_angstrom": [[2.867, 9.782, 10.852], [2.874, 6.537, 9.637], [6.627, 9.704, 5.189], [9.483, 1.905, 11.614], [2.28, 0.155, 16.099], [6.718, 4.893, 7.383], [4.509, 2.993, 8.096], [5.882, 2.928, 8.951], [7.6, 8.615, 7.481], [0.38, 1.376, 12.274], [5.334, 6.072, 10.284], [6.812, 9.734, 10.025], [5.556, 5.339, 5.046], [1.045, 4.351, 5.707], [3.977, 9.852, 9.675], [8.348, 3.036, 8.046], [1.243, 9.675, 5.32], [7.589, 4.701, 9.923], [1.332, 6.216, 10.346], [0.204, 8.68, 6.097], [3.538, 8.699, 11.85], [7.151, 10.335, 11.521], [2.871, 0.594, 11.833], [0.306, 7.313, 9.797], [4.457, 6.346, 7.166], [8.692, 2.932, 12.523], [3.589, 9.771, 16.114], [7.862, 9.688, 6.266], [9.864, 2.401, 6.01], [0.65, 4.838, 9.914], [4.021, 10.445, 8.206], [7.293, 3.114, 5.598], [2.915, 6.08, 5.073], [0.723, 3.271, 9.642], [3.371, 5.82, 8.228], [4.822, 3.277, 6.517], [7.117, 3.914, 8.627], [8.575, 0.575, 11.485], [1.555, 5.878, 5.962], [6.914, 6.072, 10.476], [3.652, 4.265, 8.646], [3.831, 10.454, 5.086], [1.917, 5.953, 7.544], [3.85, 1.557, 8.295], [6.113, 4.17, 6.044], [1.871, 1.866, 11.965], [7.643, 7.262, 9.674], [4.077, 9.066, 17.485], [5.982, 0.775, 12.159], [1.891, 1.73, 5.938], [5.171, 9.845, 7.224], [1.952, 2.686, 10.571], [8.015, 0.734, 6.755], [0.844, 2.901, 6.443], [6.416, 0.214, 16.094], [9.223, 9.119, 5.588], [2.683, 10.059, 7.37], [0.941, 3.118, 8.056], [0.237, 8.827, 9.304], [7.788, 8.753, 9.13], [2.395, 0.167, 5.884], [8.512, 5.993, 16.866], [7.192, 9.198, 12.716], [8.362, 2.306, 6.576], [1.402, 9.618, 10.157], [4.749, 7.971, 5.167], [0.517, 7.113, 5.705], [4.431, 6.442, 5.552], [9.241, 9.349, 9.565], [0.293, 8.938, 7.704], [9.906, 2.491, 10.157], [5.069, 9.499, 5.625], [4.868, 0.134, 15.439], [6.371, 1.683, 19.337], [10.086, 1.65, 19.36], [3.838, 8.803, 22.028], [4.955, 7.055, 22.317], [6.32, 0.052, 23.789], [7.669, 6.01, 19.215], [3.836, 5.308, 22.029], [4.953, 0.054, 22.314], [5.339, 6.06, 17.966], [1.493, 2.21, 19.141], [7.618, 8.797, 23.418], [3.838, 1.806, 22.027], [5.012, 6.984, 20.3], [9.088, 5.301, 22.029], [6.364, 1.798, 21.831], [8.763, 0.048, 23.84], [10.14, -0.2, 20.322], [8.26, 8.978, 19.9], [2.37, 8.802, 23.422], [5.901, 5.193, 19.639], [3.514, 3.556, 23.841], [2.731, 6.287, 16.382], [0.169, 5.547, 17.95], [8.762, 3.546, 23.838], [4.952, 3.556, 22.315], [8.767, 7.05, 23.846], [7.615, 1.797, 23.415], [6.884, 7.205, 17.415], [2.639, 7.593, 19.501], [6.378, 0.996, 17.475], [2.367, 1.804, 23.417], [4.386, 8.774, 19.481], [1.071, 3.554, 23.791], [9.089, 8.797, 22.028], [2.055, 6.194, 18.168], [9.992, 7.672, 20.127], [10.207, 7.049, 22.32], [10.203, 3.549, 22.315], [1.118, 8.792, 21.838], [7.618, 5.298, 23.418], [9.962, 0.232, 15.021], [0.996, 8.959, 19.497], [3.519, 7.056, 23.848], [3.128, 1.605, 19.945], [7.95, 0.518, 19.669], [7.121, 3.514, 18.883], [0.246, 0.018, 18.062], [6.366, 8.796, 21.834], [6.326, 7.05, 23.791], [0.472, 1.012, 16.41], [2.999, 4.348, 18.257], [6.321, 3.552, 23.789], [2.367, 5.304, 23.421], [4.875, 3.263, 20.17], [1.114, 1.798, 21.833], [3.873, 1.814, 18.034], [8.96, 4.433, 18.45], [6.365, 5.299, 21.833], [2.633, 10.189, 19.826], [1.115, 5.298, 21.835], [9.742, 3.556, 20.073], [0.931, 7.902, 17.728], [3.513, 0.055, 23.839], [9.087, 1.797, 22.025], [4.993, 0.261, 20.138], [1.076, 7.049, 23.796], [1.072, 0.054, 23.79], [6.463, 8.618, 18.943], [4.126, 6.723, 15.123], [5.241, 7.259, 13.317], [10.203, 0.048, 22.316], [6.91, 4.601, 14.2], [3.582, 8.64, 14.899], [6.0, 6.667, 15.607], [6.904, 6.239, 13.773], [9.85, 7.245, 17.107], [4.876, 3.066, 13.113], [7.254, 6.122, 12.051], [8.772, 8.349, 17.963], [7.235, 0.896, 14.872], [6.957, 2.504, 13.494], [6.988, 9.167, 16.09], [1.581, 2.815, 16.387], [3.569, 5.301, 13.7], [4.045, 3.442, 15.701], [9.563, 2.511, 17.622], [1.786, 6.281, 11.854], [3.038, 3.059, 17.173], [3.879, 6.554, 11.714], [2.28, 2.754, 13.29], [9.997, 7.903, 15.632], [5.029, 9.485, 13.291], [8.544, 9.298, 14.532], [3.632, 3.6, 14.0], [8.212, 7.085, 14.241]]}, "run_times": ["melt and quench of 2 cells with the learned potential PET-MAD, 64 runs (168 atoms): 2,407 to 5,410 s each on 4 vCPUs (AMD EPYC, Intel Xeon).", "r²SCAN relaxation, 128 runs (168 atoms): 108 to 1,601 s each on 16 vCPUs (AMD EPYC, Intel Xeon).", "HSE06 single point, 4 runs (168 atoms): 664 to 1,218 s each on 16 vCPUs (AMD EPYC, Intel Xeon)."]}